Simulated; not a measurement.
{"formula": "La2FeIn8", "space_group": "P4/mmm", "property": "relaxed structure and formation energy", "method": {"name": "r²SCAN", "program": "dft", "known_error": "On magnetic metals in our tests, it missed measured formation enthalpies by 0.08 eV per atom and volumes by 2% on average. Its competing phases and elements may have used any of our builds. Put on one zero, their energies agreed within 0.13 meV per atom in nine of ten, but about one magnetic run in fifty ended in another state."}, "notes": ["A learned potential took the relaxation's first steps, and DFT finished it. No distortion of lower symmetry was looked for, except any that an order of spins or orbitals brings, so the crystal may be unstable against one.", "The hull is built from a list of measured and predicted phases of these elements, in the same method. Most of those were relaxed by a learned potential and then loosely by DFT, which in a few left the potential's cell as it was.", "In our tests the cohesive energies of 22 transition metals missed by 0.4 eV per atom on average, and a compound carries its elements' errors in proportion.", "The states at the Fermi level are averaged over about 0.1 eV.", "A label such as In1 counts that element's sites, in the structure's order.", "The formation energy is relative to double hcp La, ferromagnetic bcc Fe and tetragonal In.", "Our list of phases has no other structure of this formula, so none was compared.", "r²SCAN puts the magnetic metals Cr, Fe and Co too low in energy beside many of their compounds, so one that has been made can seem unstable, most of all where that element is among its competing phases. In our tests, the formation energies of CoSb, Co₂P, Zr₂Co, HfCo₂, FeGe, FeSi and Cr₃Si lay about 0.1 to 0.2 eV per atom above measured ones, but those of Pt's alloys with Cr or Fe (CrPt₃, FePt, FePt₃ and Fe₃Pt) lay about as far below.", "r²SCAN can give a metal moments that are too large, or that the real one lacks, and can choose the wrong order."], "structure": {"cell": {"a": 4.737, "c": 12.446}, "sites": [["La", "2g", 0, 0, 0.3065], ["Fe", "1a", 0, 0, 0], ["In", "2e", 0, 0.5, 0.5], ["In", "2h", 0.5, 0.5, 0.3072], ["In", "4i", 0, 0.5, 0.1178]], "relaxed_in": "r²SCAN", "before_relaxation": {"source": "a guess, made by putting other elements into a known structure and scaling its cell", "space_group": "P4/mmm", "cell": {"a": 4.761, "c": 12.581}, "sites": [["La", "2g", 0, 0, 0.3042], ["Fe", "1a", 0, 0, 0], ["In", "2e", 0, 0.5, 0.5], ["In", "2h", 0.5, 0.5, 0.3085], ["In", "4i", 0, 0.5, 0.1169]]}}, "values": {"formation_energy_eV_per_atom": -0.41, "energy_above_hull_meV_per_atom": 30, "cohesive_energy_eV_per_atom": 3.29, "band_gap_eV": 0.0, "states_at_fermi_level_per_eV_per_atom": 0.34, "unenhanced_sommerfeld_coefficient_mJ_per_K2_per_mol_of_atoms": 0.8, "density_g_per_cm3": 7.45, "volume_Å3_per_atom": 25.38, "magnetic_order": "antiferromagnetic", "kind_of_order_is_decided_in_this_method": true, "net_moment_μB_per_formula_unit": 0.0, "dimensions_of_bonding": 3, "is_polar": false, "nearest_neighbours_Å": {"Fe–In": 2.79, "In–In": 2.93, "La–In": 3.34}, "neighbours": {"La": "12 In (4 at 3.34, 4 at 3.35 and 4 at 3.38 Å)", "Fe": "8 In at 2.79 Å [cube]", "In1": "8 In (4 at 3.35 and 4 at 3.37 Å) and 4 La at 3.38 Å [cuboctahedron]", "In2": "8 In (4 at 3.34 and 4 at 3.37 Å) and 4 La at 3.35 Å [cuboctahedron]", "In3": "2 Fe at 2.79 Å, 7 In (1 at 2.93, 2 at 3.34 and 4 at 3.35 Å) and 2 La at 3.34 Å"}, "shortest_distances_of_other_pairs_Å": {"La–Fe": 3.81}, "lowest_mixture_of_other_formulas": [{"formula": "LaIn3", "space_group": "P6_3/mmc", "share_of_atoms": 0.485, "formation_energy_eV_per_atom": -0.598, "structure_is_by_analogy": true}, {"formula": "LaIn6", "space_group": "P4/nbm", "share_of_atoms": 0.424, "formation_energy_eV_per_atom": -0.353, "structure_is_by_analogy": true}, {"formula": "Fe", "share_of_atoms": 0.091}], "energy_above_that_mixture_meV_per_atom": 30}, "run_times": {"relaxation_and_ground_state": ["The learned potential PET-OMat, first guess at the structure, which DFT may not use (11 atoms): 13 s on 4 vCPUs (AMD EPYC).", "r²SCAN single point, 6 runs (11 atoms): from 14 s (196 k-points, light settings) to 33 s (256 k-points, spin-polarised, light settings) on 4 vCPUs (AMD EPYC), summing to 2.5 min.", "r²SCAN single point, 7 runs (spin-polarised): from 8 s (22 atoms, 100 k-points, light settings) to 30 s (22 atoms, 243 k-points) on 16 vCPUs (AMD EPYC), summing to 1.9 min.", "r²SCAN relaxation, 2 runs (spin-polarised, 5 steps): 16 s (11 atoms, 128 k-points) and 26 s (22 atoms, 64 k-points) on 16 vCPUs (AMD EPYC).", "r²SCAN single point with band energies (22 atoms, 243 k-points, bands at 58 k-points, spin-polarised): 54 s on 16 vCPUs (AMD EPYC).", "Together these used 68 vCPU-minutes."]}}